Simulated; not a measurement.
{"title": "The residual resistivity of Ir (fcc) with F on sites of Ir, 12.0 for each 100 of all its sites", "composition, at.%": {"Ir": 88.0, "F": 12.0}, "the perfect crystal": "Ir (fcc), Fm-3m (225)", "series": ["The residual resistivity of Ir (fcc) with F on sites of Ir", "The residual resistivity of Ir (fcc) with defects, about 12 for each 100 of all the crystal's sites", "The residual resistivity of metals with F on sites of the host, about 12 for each 100 of all the crystal's sites"], "method": "The Kubo–Greenwood formula, summed by our own script on the levels and velocities of plane-wave PAW DFT in VASP 6.6.1, in r²SCAN, PBEsol and LDA, all on structures that PBEsol relaxed at 520 eV on 2×2×2 k-points. Each method has one self-consistent run on each cell, on 8 other inequivalent k-points, at 400 eV, with a Gaussian smearing of 0.1 eV and the PBE PAW datasets F and Ir. The runs have no spin, and no moments were tried. A periodic cell conducts perfectly by itself, so each one's conductivity, as a mean over directions, was summed with an added scattering rate η of 0.1 to 0.5 eV (a Lorentzian's half width), and fitted to 1/(ρ + aη) + cη. The result is the cells' mean ρ, and the extrapolation is our own. The atoms are at rest, so it leaves out phonons, as well as grain boundaries, surfaces, spin–orbit coupling and localisation beyond the cell.", "structures found by": "Three supercells of different shapes each had 208 Ir sites. In each, 25 random Ir atoms were replaced by F. Each cell was shaken and relaxed on the learned potential PET-MAD, and PBEsol then relaxed its atoms and its cell. The disorder is frozen in, and wasn't annealed. We didn't calculate whether the crystal would hold so much, or would hold it in this form, so a real film may instead have other defects, clusters or a second phase.", "our tests": "We compared about 680 of our results with about 3 defects for each 100 sites, in PBEsol, with the dilute limit by another method and program, which they needn't match exactly. In hosts with ample carriers, about 530 defects with no spin gave a median of 0.99 times that limit, with four fifths between 0.78 and 1.22 times, and all between 0.3 and 2.5. Another 70 weak scatterers, whose limit is under 5 µΩ·cm, gave 0.8 to 2.3 times, and 34 that were run with spin 0.2 to 1.9. In semimetals and other hosts with few carriers, 46 gave 0.1 to 3.3 times. That leaves out the cases that we call unresolved and ten whose guests lay in another place, and no larger amount was compared. The functionals share these errors, so their spread is no bound on them.", "lab check": "This method narrowly passed its lab check on crystals. r²SCAN (or PBEsol, for three with moments) was off by a factor of 1.32 on average, where our limit for passing is 1.35, against the measured residual resistivities of 21 crystals with 2 to 26% of vacancies or solutes. It gave 0.6 to 1.3 times the measured value, but 3.5 times for one nitride whose perfect crystal is unstable. It put in the right order all ten pairs that differ only in amount, and whose measured values differ by over 20%. None had interstitials or exchanged atoms, and none was of NiAl, TiN, Ru, Mo, Rh or Ir.", "doubts": ["Some of these results are doubtful; see the notes after them."], "results": {"r²SCAN": {"the residual resistivity, in µΩ·cm": 56.7, "the same from each cell alone, µΩ·cm": [56.2, 57.0, 56.9], "the same from η of 0.2 to 0.6 eV, µΩ·cm": 56.7, "the same for the perfect crystal, which should give zero, µΩ·cm": 0.1, "states at the Fermi level, per eV and atom": 0.85, "the perfect crystal's states there": 0.81}, "PBEsol": {"the residual resistivity, in µΩ·cm": 54.9, "the same from each cell alone, µΩ·cm": [54.6, 55.2, 54.8], "the same from η of 0.2 to 0.6 eV, µΩ·cm": 54.9, "the same for the perfect crystal, which should give zero, µΩ·cm": 0.1, "states at the Fermi level, per eV and atom": 0.91, "the perfect crystal's states there": 0.84}, "LDA": {"the residual resistivity, in µΩ·cm": 54.3, "the same from each cell alone, µΩ·cm": [54.0, 54.6, 54.1], "the same from η of 0.2 to 0.6 eV, µΩ·cm": 54.3, "the same for the perfect crystal, which should give zero, µΩ·cm": 0.1, "states at the Fermi level, per eV and atom": 0.91, "the perfect crystal's states there": 0.84}}, "the methods' range, as % of their mean": 4, "the resistivity over the number of defects for each 100 of all the sites, µΩ·cm": {"r²SCAN": 4.7, "PBEsol": 4.6, "LDA": 4.5}, "each element's rough share of the states at the Fermi level within the atoms' spheres, in r²SCAN, %": {"Ir": 98, "F": 2}, "the relaxed cells, in PBEsol": {"density, g/cm³": 20.3, "the perfect crystal's density, g/cm³": 22.6, "swelling over the perfect crystal with as many sites, % by volume (unsure by 0.5 points or more)": -0.6, "the largest principal strain of any cell against the perfect crystal, at equal volumes, % (unsure by up to 2 points)": 0.5, "rms move of the atoms from their sites, Å": 0.37, "shortest and typical distance from an atom of the first element to the nearest of the second, Å": {"F–F": [2.13, 2.29], "F–Ir": [1.96, 2.1], "Ir–Ir": [2.38, 2.62]}}, "the first cell": {"vectors, Å": [[3.829, -9.62, 9.595], [3.805, -7.638, -11.445], [13.337, 5.743, -0.003]], "atoms, Å": [["F", 11.17, -6.12, 8.97], ["F", 18.81, -9.55, -1.39], ["F", 15.86, -12.32, -0.79], ["F", 7.46, -5.97, -9.05], ["F", 5.27, -8.47, -6.53], ["F", 11.08, -3.11, -8.3], ["F", 6.17, -10.62, -6.55], ["F", 14.95, -5.29, -1.67], ["F", 10.14, -13.96, -0.48], ["F", 6.11, -6.75, -4.79], ["F", 7.27, -9.8, -1.79], ["F", 13.81, -9.33, 3.53], ["F", 4.92, -5.29, -3.43], ["F", 8.95, -3.74, -2.4], ["F", 16.93, -3.64, 6.06], ["F", 18.76, -7.35, 3.47], ["F", 6.56, -4.31, -2.47], ["F", 7.19, -2.47, -1.25], ["F", 9.44, -1.12, -1.95], ["F", 4.21, -7.43, 0.48], ["F", 9.55, -2.83, -0.33], ["F", 9.27, -7.4, 5.27], ["F", 10.9, -6.43, 6.43], ["F", 12.57, -4.63, 6.24], ["F", 11.88, 3.44, -0.25], ["Ir", 17.25, -3.82, -9.43], ["Ir", 17.17, -5.75, -7.61], ["Ir", 17.22, -7.63, -5.68], ["Ir", 15.19, -11.34, -3.78], ["Ir", 17.19, -9.57, -3.8], ["Ir", 19.07, -7.64, -3.79], ["Ir", 17.27, -11.52, -2.1], ["Ir", 11.44, -5.76, -9.53], ["Ir", 13.42, -3.93, -9.53], ["Ir", 15.24, -1.97, -9.56], ["Ir", 9.5, -9.55, -7.6], ["Ir", 11.44, -7.63, -7.61], ["Ir", 13.32, -5.71, -7.63], ["Ir", 15.26, -3.81, -7.66], ["Ir", 9.51, -11.49, -5.65], ["Ir", 11.41, -9.53, -5.69], ["Ir", 13.34, -7.62, -5.7], ["Ir", 15.28, -5.72, -5.68], ["Ir", 17.17, -3.89, -5.58], ["Ir", 9.54, -13.43, -3.72], ["Ir", 11.41, -11.44, -3.76], ["Ir", 13.31, -9.52, -3.78], ["Ir", 15.24, -7.61, -3.77], ["Ir", 17.16, -5.74, -3.79], ["Ir", 9.46, -15.41, -1.89], ["Ir", 11.56, -13.35, -1.86], ["Ir", 13.34, -11.42, -1.88], ["Ir", 15.27, -9.53, -1.91], ["Ir", 17.09, -7.57, -1.9], ["Ir", 17.12, -9.67, 0.03], ["Ir", 19.1, -7.63, 0.07], ["Ir", 5.7, -7.7, -9.53], ["Ir", 9.51, -3.87, -9.59], ["Ir", 7.63, -7.65, -7.61], ["Ir", 9.6, -5.7, -7.59], ["Ir", 13.36, -1.94, -7.63], ["Ir", 15.23, -0.05, -7.68], ["Ir", 7.68, -9.51, -5.62], ["Ir", 9.48, -7.63, -5.66], ["Ir", 11.44, -5.71, -5.73], ["Ir", 13.31, -3.81, -5.76], ["Ir", 15.3, -1.88, -5.7], ["Ir", 7.59, -11.49, -3.82], ["Ir", 9.48, -9.57, -3.75], ["Ir", 11.42, -7.62, -3.79], ["Ir", 13.33, -5.72, -3.82], ["Ir", 15.24, -3.8, -3.83], ["Ir", 7.62, -13.42, -1.89], ["Ir", 9.51, -11.46, -1.85], ["Ir", 11.41, -9.55, -1.88], ["Ir", 13.35, -7.65, -1.87], ["Ir", 17.18, -3.81, -1.82], ["Ir", 7.66, -15.34, 0.02], ["Ir", 11.49, -11.48, 0.04], ["Ir", 13.38, -9.61, 0.04], ["Ir", 15.26, -7.72, 0.06], ["Ir", 17.14, -5.76, 0.06], ["Ir", 13.38, -11.45, 1.96], ["Ir", 15.33, -9.69, 1.85], ["Ir", 17.14, -7.75, 1.89], ["Ir", 3.8, -7.58, -7.71], ["Ir", 5.66, -5.71, -7.64], ["Ir", 7.69, -3.77, -7.67], ["Ir", 7.61, -5.67, -5.85], ["Ir", 9.57, -3.76, -5.73], ["Ir", 11.47, -1.9, -5.74], ["Ir", 13.36, -0.01, -5.72], ["Ir", 5.73, -9.6, -3.74], ["Ir", 7.62, -7.71, -3.68], ["Ir", 9.49, -5.74, -3.8], ["Ir", 11.43, -3.82, -3.83], ["Ir", 13.35, -1.89, -3.8], ["Ir", 15.28, 0.05, -3.85], ["Ir", 5.66, -11.57, -1.89], ["Ir", 9.52, -7.66, -1.87], ["Ir", 11.43, -5.74, -1.88], ["Ir", 13.27, -3.8, -1.9], ["Ir", 15.27, -1.95, -1.83], ["Ir", 7.69, -11.56, 0.0], ["Ir", 9.55, -9.59, 0.06], ["Ir", 11.46, -7.67, 0.03], ["Ir", 13.28, -5.76, 0.1], ["Ir", 15.32, -3.78, 0.08], ["Ir", 7.73, -13.4, 1.82], ["Ir", 9.56, -11.52, 1.88], ["Ir", 11.48, -9.61, 1.93], ["Ir", 13.36, -7.64, 1.95], ["Ir", 15.26, -5.77, 1.94], ["Ir", 17.16, -3.89, 2.0], ["Ir", 15.36, -7.65, 3.9], ["Ir", 17.11, -5.71, 3.95], ["Ir", 3.75, -5.6, -5.85], ["Ir", 5.72, -3.75, -5.79], ["Ir", 7.66, -1.85, -5.8], ["Ir", 3.78, -7.71, -3.73], ["Ir", 7.67, -3.71, -4.01], ["Ir", 9.57, -1.75, -3.96], ["Ir", 11.49, 0.01, -3.8], ["Ir", 13.39, 1.94, -3.8], ["Ir", 5.71, -7.72, -1.8], ["Ir", 7.66, -5.9, -1.75], ["Ir", 11.47, -1.93, -1.91], ["Ir", 13.35, 0.0, -1.9], ["Ir", 5.7, -9.63, 0.1], ["Ir", 7.63, -7.71, 0.06], ["Ir", 9.58, -5.82, 0.09], ["Ir", 11.42, -3.86, 0.08], ["Ir", 13.33, -1.94, 0.03], ["Ir", 15.24, 0.0, 0.01], ["Ir", 5.78, -11.5, 1.93], ["Ir", 7.66, -9.61, 1.96], ["Ir", 9.56, -7.7, 2.01], ["Ir", 11.45, -5.8, 2.01], ["Ir", 13.35, -3.85, 2.0], ["Ir", 15.24, -1.96, 1.95], ["Ir", 7.64, -11.5, 3.85], ["Ir", 9.59, -9.64, 3.83], ["Ir", 11.52, -7.76, 3.89], ["Ir", 13.38, -5.82, 3.89], ["Ir", 15.24, -3.87, 3.87], ["Ir", 13.37, -7.73, 5.75], ["Ir", 15.25, -5.84, 5.82], ["Ir", 3.69, -3.7, -3.95], ["Ir", 5.72, -1.87, -3.87], ["Ir", 7.6, 0.04, -3.87], ["Ir", 3.79, -5.87, -1.78], ["Ir", 11.4, 1.79, -1.93], ["Ir", 13.38, 3.85, -1.94], ["Ir", 5.8, -5.67, 0.01], ["Ir", 7.75, -3.93, 0.14], ["Ir", 11.47, -0.02, 0.07], ["Ir", 13.4, 1.85, 0.06], ["Ir", 5.8, -7.72, 2.05], ["Ir", 7.63, -5.77, 1.96], ["Ir", 9.57, -3.89, 2.07], ["Ir", 11.43, -1.94, 1.96], ["Ir", 13.37, -0.03, 1.96], ["Ir", 5.71, -9.63, 3.89], ["Ir", 7.6, -7.7, 3.86], ["Ir", 9.58, -5.72, 3.86], ["Ir", 11.46, -3.84, 3.91], ["Ir", 13.35, -1.94, 3.87], ["Ir", 15.25, -0.02, 3.86], ["Ir", 5.7, -11.48, 5.79], ["Ir", 7.62, -9.63, 5.8], ["Ir", 15.21, -1.87, 5.75], ["Ir", 7.81, 1.65, -1.93], ["Ir", 13.44, -5.94, 7.71], ["Ir", 15.27, -3.83, 7.62], ["Ir", 1.98, -3.86, -1.93], ["Ir", 3.87, -1.93, -1.91], ["Ir", 5.76, 0.01, -1.97], ["Ir", 3.85, -3.86, 0.0], ["Ir", 5.69, -1.87, 0.03], ["Ir", 7.63, 0.07, 0.06], ["Ir", 9.59, 1.79, -0.04], ["Ir", 3.81, -5.77, 1.95], ["Ir", 5.73, -3.83, 1.92], ["Ir", 7.64, -1.92, 1.94], ["Ir", 9.54, -0.05, 1.89], ["Ir", 11.44, 1.9, 1.93], ["Ir", 3.82, -7.67, 3.86], ["Ir", 5.74, -5.76, 3.88], ["Ir", 7.62, -3.84, 3.85], ["Ir", 9.54, -1.9, 3.87], ["Ir", 11.44, 0.01, 3.85], ["Ir", 5.77, -7.66, 5.79], ["Ir", 7.6, -5.7, 5.82], ["Ir", 9.53, -3.8, 5.76], ["Ir", 11.47, -1.88, 5.74], ["Ir", 5.77, -9.62, 7.71], ["Ir", 7.67, -7.7, 7.71], ["Ir", 9.47, -5.64, 7.69], ["Ir", 1.91, -1.93, 0.03], ["Ir", 3.84, 0.02, -0.01], ["Ir", 5.67, 1.9, 0.07], ["Ir", 1.94, -3.83, 1.95], ["Ir", 3.81, -1.91, 1.91], ["Ir", 5.74, -0.03, 1.93], ["Ir", 3.84, -3.93, 3.76], ["Ir", 3.82, -5.78, 5.78], ["Ir", 3.78, -7.68, 7.72], ["Ir", 17.15, -3.88, 9.56]]}, "notes_on_the_results": {"doubts": ["In the relaxation up to 11% of a cell's atoms on sites moved by over 0.6 Å, so the lattice has partly rebuilt itself, and the name says only how it began."]}, "run_times": ["relaxations with the learned potential PET-MAD, and not DFT, 4 runs (208 atoms): 32 to 152 s each on 4 vCPUs (AMD EPYC).", "PBEsol relaxation, in VASP, 7 runs (208 atoms): 2,159 to 15,583 s each on 32 vCPUs (AMD EPYC).", "r²SCAN single point with optical matrix elements, in VASP, 6 runs (208 atoms): 3,847 to 10,059 s each on 32 vCPUs (AMD EPYC, Intel Xeon).", "PBEsol single point with optical matrix elements, in VASP, 6 runs (208 atoms): 3,660 to 8,266 s each on 32 vCPUs (AMD EPYC).", "LDA single point with optical matrix elements, in VASP, 6 runs (208 atoms): 3,058 to 5,622 s each on 32 vCPUs (AMD EPYC, Intel Xeon)."]}